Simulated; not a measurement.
{"material": "SrNi3Ge2", "structure_type": "space group P6_3/mmc", "space_group": "P6_3/mmc (194)", "method": "Plane-wave PAW DFT, on a perfect, fully ordered crystal. r²SCAN, PBEsol and RPBE each relaxed it at 0 K within its space group, and searched its primitive cell for a lower electronic or magnetic state. Each keeps its own lattice. The main method is r²SCAN, whose lattice and moments any further method takes, with no such search. Spin–orbit coupling is left out unless it's named. The linearised Boltzmann equation was solved with harmonic phonons and their couplings from density-functional perturbation theory. It leaves out thermal expansion, anharmonicity, defects, and scattering by other electrons or by spins. A mean resistivity is that of the mean conductivity. A mean free path is the Fermi surface's ρλ over the resistivity, unless it's weighted by the current.", "lab_check": "This method missed its lab check. At room temperature the main method differed from the measured phonon-limited resistivities of 10 compounds by a factor of 1.6 on average (7 too low). Studies of one compound can differ by 70%. It differed from 16 less certain values, most of which include defects' resistance, by a factor of 1.9 on average (15 too low).", "conventional_cell_by_method": {"r²SCAN": {"a_A": 4.0154, "c_A": 14.2487}, "PBEsol": {"a_A": 4.0026, "c_A": 14.0513}, "RPBE": {"a_A": 4.1052, "c_A": 14.431}}, "primitive_cell_in_r²SCAN": {"vectors_A": [[4.0154, 0.0, 0.0], [-2.0077, 3.4774, 0.0], [0.0, 0.0, 14.2487]], "fractional_sites": [["Sr", 0.0, 0.0, 0.25], ["Sr", 0.0, 0.0, 0.75], ["Ni", 0.0, 0.0, 0.0], ["Ni", 0.0, 0.0, 0.5], ["Ni", 0.3333, 0.6667, 0.071], ["Ni", 0.6667, 0.3333, 0.571], ["Ni", 0.6667, 0.3333, 0.929], ["Ni", 0.3333, 0.6667, 0.429], ["Ge", 0.3333, 0.6667, 0.595], ["Ge", 0.6667, 0.3333, 0.095], ["Ge", 0.6667, 0.3333, 0.405], ["Ge", 0.3333, 0.6667, 0.905]]}, "by_method": {"r²SCAN": {"resistivity_uohm_cm": {"295 K": {"along a": 8.46, "along c": 215.0, "mean": 12.4}, "373 K": {"along a": 11.0, "along c": 272.0, "mean": 16.1}, "673 K": {"along a": 20.9, "along c": 467.0, "mean": 30.7}}, "at_295_K": {"mean_free_path_nm": {"along a": 10.8, "along c": 5.99}, "current_weighted_mean_free_path_nm": {"along a": 11.2, "along c": 8.3}}, "on_the_0_K_Fermi_surface": {"electron_phonon_coupling": 0.252, "transport_coupling": {"along a": 0.266, "along c": 0.267}, "log_mean_phonon_meV": 13.2, "squared_plasma_energy_eV2": {"along a": 34.5, "along c": 1.37}}}, "PBEsol": {"resistivity_uohm_cm": {"295 K": {"along a": 9.62, "along c": 180.0, "mean": 14.1}, "373 K": {"along a": 12.4, "along c": 226.0, "mean": 18.1}, "673 K": {"along a": 23.6, "along c": 383.0, "mean": 34.3}}, "at_295_K": {"mean_free_path_nm": {"along a": 9.29, "along c": 4.97}, "current_weighted_mean_free_path_nm": {"along a": 9.74, "along c": 6.95}}, "on_the_0_K_Fermi_surface": {"electron_phonon_coupling": 0.282, "transport_coupling": {"along a": 0.291, "along c": 0.304}, "log_mean_phonon_meV": 12.2, "squared_plasma_energy_eV2": {"along a": 33.4, "along c": 1.8}}}, "RPBE": {"resistivity_uohm_cm": {"295 K": {"along a": 10.1, "along c": 205.0, "mean": 14.7}, "373 K": {"along a": 12.9, "along c": 259.0, "mean": 18.9}, "673 K": {"along a": 24.5, "along c": 450.0, "mean": 35.8}}, "at_295_K": {"mean_free_path_nm": {"along a": 9.23, "along c": 5.03}, "current_weighted_mean_free_path_nm": {"along a": 9.65, "along c": 7.06}}, "on_the_0_K_Fermi_surface": {"electron_phonon_coupling": 0.28, "transport_coupling": {"along a": 0.285, "along c": 0.3}, "log_mean_phonon_meV": 11.8, "squared_plasma_energy_eV2": {"along a": 30.7, "along c": 1.61}}}, "r²SCAN with spin–orbit coupling": {"resistivity_uohm_cm": {"295 K": {"along a": 8.57, "along c": 226.0, "mean": 12.6}, "373 K": {"along a": 11.1, "along c": 289.0, "mean": 16.3}, "673 K": {"along a": 21.2, "along c": 498.0, "mean": 31.1}}, "at_295_K": {"mean_free_path_nm": {"along a": 10.7, "along c": 5.95}, "current_weighted_mean_free_path_nm": {"along a": 11.1, "along c": 8.24}}, "on_the_0_K_Fermi_surface": {"electron_phonon_coupling": 0.252, "transport_coupling": {"along a": 0.266, "along c": 0.267}, "log_mean_phonon_meV": 13.2, "squared_plasma_energy_eV2": {"along a": 34.2, "along c": 1.32}}}}, "mean_resistivity_at_295_K": {"range_across_methods_as_percent_of_their_mean": 17.0, "over_copper's_in_the_same_functional": {"r²SCAN": 7.5, "PBEsol": 8.67, "RPBE": 7.9, "r²SCAN with spin–orbit coupling": 7.6}}, "convergence_in_r²SCAN_at_295_K": {"meshes": {"electrons": [16, 16, 4], "phonons": [4, 4, 1], "scattering": [16, 16, 8]}, "compared_with": "only a scattering mesh of half the divisions", "largest_change_of_the_resistivity_along_an_axis_percent": -0.7}, "run_times": ["r²SCAN relaxation of the crystal, with a search for lower electronic states, in the DFT code (12 atoms): 211 s on 32 vCPUs (Intel Xeon).", "PBEsol relaxation of the crystal, with a search for lower electronic states, in the DFT code (12 atoms): 72 s on 32 vCPUs (AMD EPYC).", "RPBE relaxation of the crystal, with a search for lower electronic states, in the DFT code (12 atoms): 173 s on 32 vCPUs (Intel Xeon).", "r²SCAN phonons and phonon-limited resistivity, in the DFT code (12 atoms): 2,933 s on 32 vCPUs (AMD EPYC 9755).", "PBEsol phonons and phonon-limited resistivity, in the DFT code (12 atoms): 111 s on one H100.", "RPBE phonons and phonon-limited resistivity, in the DFT code, 2 runs (12 atoms): 102 to 160 s each on one H100.", "r²SCAN with spin–orbit coupling phonons and phonon-limited resistivity, in the DFT code (12 atoms): 12,995 s on 32 vCPUs (AMD EPYC).", "r²SCAN phonons and phonon-limited resistivity, in the DFT code (12 atoms): 114 s on one H100.", "PBEsol phonons and phonon-limited resistivity, in the DFT code (12 atoms): 1,168 s on 32 vCPUs (Intel Xeon).", "r²SCAN with spin–orbit coupling phonons and phonon-limited resistivity, in the DFT code (12 atoms): 483 s on one H100."]}